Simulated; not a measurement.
{"formula": "Ba6SnNb4O18", "space_group": "R-3m", "property": "band gap", "method": {"name": "HSE06, without phonons or spin–orbit coupling, but for the values that name the coupling", "program": "dft"}, "notes": ["The change that spin–orbit coupling makes to the gap is from HSE06 made self-consistent with it."], "structure": {"cell": {"a": 5.816, "c": 42.607}, "sites": [["Ba", "6c", 0, 0, 0.086], ["Ba", "6c", 0, 0, 0.1864], ["Ba", "6c", 0, 0, 0.3614], ["Sn", "3a", 0, 0, 0], ["Nb", "6c", 0, 0, 0.2762], ["Nb", "6c", 0, 0, 0.4492], ["O", "18h", 0.1635, 0.8365, 0.6944], ["O", "18h", 0.1636, 0.8364, 0.2521], ["O", "18h", 0.1634, 0.8366, 0.5313]], "relaxed_in": "r²SCAN", "starting_structure": "a calculated one from the Materials Cloud three-dimensional crystals database, as copied in the data set Massive Atomic Diversity"}, "values": {"band_gap_eV": 4.77, "gap_type": "direct", "valence_top_at": "Γ", "conduction_bottom_at": "Γ", "least_direct_gap_eV": 4.77, "band_gap_with_spin_orbit_eV": 4.76, "least_direct_gap_with_spin_orbit_eV": 4.76}, "ground_state": {"method": "r²SCAN", "program": "dft", "energy_above_hull_meV_per_atom": 0, "band_gap_eV": 3.77, "band_gap_with_spin_orbit_eV": 3.75, "magnetic_order": "none"}, "notes_on_the_results": {"on_the_method": {"known_error": "In our tests on 35 oxides of early transition metals to which it gave over 4 eV, HSE06's gap was always wider than the measured one, mostly an edge of absorption, by 1.0 eV on average."}}, "run_times": {"this_property": ["HSE06 single point with band energies (29 atoms, 16 k-points, bands at 5 k-points): 33 s on 16 vCPUs (AMD EPYC).", "HSE06 single point (29 atoms, 16 k-points): 25 s on 16 vCPUs (AMD EPYC).", "HSE06+SOC single point (29 atoms, 16 k-points): 69 s on 32 vCPUs (AMD EPYC).", "Together these used 52 vCPU-minutes."]}}